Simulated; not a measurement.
{"formula": "GaSe", "space_group": "P6_3/mmc", "property": "quasiparticle band gap", "method": {"name": "G₀W₀ from r²SCAN, without phonons or spin–orbit coupling, but for the values that name the coupling", "program": "dft", "known_error": "In our tests on 44 semiconductors without heavy atoms, none an oxide, G₀W₀ from r²SCAN missed the measured band gap by 0.15 eV on average, and was more often too wide."}, "notes": ["For the gap with spin–orbit coupling, each band edge is moved as the coupling moves it in r²SCAN.", "The DFT code gives the quasiparticle levels, and our own scripts extrapolate them in plane waves and k-points and interpolate them onto a denser mesh of k-points."], "structure": {"cell": {"a": 3.754, "c": 16.115}, "sites": [["Ga", "4f", "1/3", "2/3", 0.1745], ["Se", "4f", "1/3", "2/3", 0.6027]], "relaxed_in": "r²SCAN+rVV10", "starting_structure": "a measured one from the Crystallography Open Database"}, "values": {"band_gap_eV": 2.22, "gap_type": "direct", "valence_top_at": "Γ", "conduction_bottom_at": "Γ", "least_direct_gap_eV": 2.22, "numerical_error_eV": 0.05, "quasiparticle_weight_at_valence_top": 0.78, "quasiparticle_weight_at_conduction_bottom": 0.8, "gap_between_the_same_states_in_r²SCAN_eV": 1.5, "gap_between_the_same_states_with_bare_exchange_eV": 7.0, "band_gap_with_spin_orbit_eV": 2.19, "least_direct_gap_with_spin_orbit_eV": 2.19}, "measured": ["Measured: band gap 2.0 eV.", "Measured: smallest direct gap 1.97 eV (powder, diffuse reflectance)."], "ground_state": {"method": "r²SCAN+rVV10", "program": "dft", "energy_above_hull_meV_per_atom": 0, "band_gap_eV": 1.46, "magnetic_order": "none"}, "notes_on_the_results": {"notes": ["G₀W₀ starts from r²SCAN without rVV10, whose gap on this structure is 1.50 eV.", "On 72 k-points, with the screening and the empty bands cut off at 100 eV, G₀W₀'s gap is an unconverged 2.26 eV. Extrapolating the mesh, from 25 and 72 points, changes that by +0.01 eV. Extrapolating the basis, by runs with harder PAW files and cutoffs of up to 260 eV on a coarser mesh, and by a remainder that is fitted to higher cutoffs in small cells, changes it by −0.05 eV. The numerical error is about ±0.05 eV, mostly from the basis."]}, "run_times": {"this_property": ["G₀W₀@r²SCAN quasiparticle energies with their ground state, 5 runs (8 atoms): from 5 s (4 k-points, 505 bands, 100 eV screening cutoff) to 44 s (4 k-points, 1,946 bands, 260 eV screening cutoff) on 4 vCPUs (AMD EPYC), summing to 90 s.", "G₀W₀@r²SCAN quasiparticle energies with their ground state (8 atoms, 72 k-points, 505 bands, 100 eV screening cutoff): 17 s on 16 vCPUs (AMD EPYC).", "r²SCAN+rVV10 single point with band energies (8 atoms, 72 k-points, bands at 14 k-points): 5 s on 4 vCPUs (AMD EPYC).", "r²SCAN single point, 2 runs (8 atoms): 7 s (72 k-points) and 7 s (300 k-points) on 4 vCPUs (AMD EPYC).", "r²SCAN single point with band energies, 3 runs (8 atoms, 72 k-points): from 6 s (bands at 8 k-points) to 11 s (bands at 56 k-points) on 4 vCPUs (AMD EPYC), summing to 24 s.", "r²SCAN+SOC single point with band energies (8 atoms, 72 k-points, with a search for the band edges over many further k-points): 9 s on 16 vCPUs (AMD EPYC).", "Together these used 16 vCPU-minutes."]}}